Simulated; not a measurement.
{"material": "amorphous SiO₂/largely crystalline HfO₂ with an oxide layer of 75% Sn and 25% Sr", "family": "dipole layers between amorphous silica and largely crystalline hafnia", "design": {"dopant": "Sr", "codopant": "Sn", "share": 75}, "added_cations_1e14_per_cm2": {"Sn": 5.44, "Sr": 1.81}, "method": "Learned potentials made this structure. NEP89 quenched the two films, and PET-MAD relaxed them, and then, with every mass set to 25 u, melted the middle of the stack at 5000 K, held it at 3200 K for 4.5 ps, cooled it to 1400 K in 9 ps and then to 100 K, and relaxed it. r²SCAN at 500 eV (PAW, Γ point, dipole correction) then relaxed it for up to 12 steps, towards 0.12 eV/Å. Atoms tagged 0 stayed where the potentials put them, and those tagged 2 moved as one body. The undoped stacks' and crystalline oxides' values were calculated beforehand in the DFT code, with the same PAW files. A threshold shift is the vacuum step of a blank, which is the same stack with a layer of HfO₂, less this stack's.", "check_against_measurements": "This method missed its check: for six elements, differences between mean shifts were 0.32 V off, where 0.25 was allowed and predicting no change gives 0.44. That supports a large change's direction, and not its size. The other quantities are unchecked. No measured shift was compared for Sn. Measured with Sr alone, in other stacks: the most negative of five caps of unknown dose (Kirsch et al., Applied Physics Letters, 2008), whose shifts were 0.25 to 0.6 V in size (Sivasubramani et al., VLSI Symposium 2007).", "limits": "There is no silicon channel, gate metal or fixed charge, and the layer was put at the interface by hand. The potentials have no explicit long-range electrostatics. PET-MAD's energies favour large dipoles more than r²SCAN's do, so it probably exaggerates differences between layers. The slab's free faces can set its gap. The melt's height is fixed by an assumed volume for each oxide, which the added thickness mostly repeats.", "note": "This is one small glass. Its step scatters from glass to glass by 0.6 to 1.2 V, depending on the layer, so only the mean of many is a prediction. A state's shares are as the DFT code divides it among the atoms, and another division would give other shares.", "zero_of_the_shifts": "The blank only adds HfO₂ to HfO₂, which should shift nothing, yet its vacuum step lies 0.26 ± 0.05 V from that of the stack with no layer, for an unknown cause. So the zero of these shifts is unsure by about that much, and those from the blank were mostly more negative than the measured ones.", "threshold_shift_of_all_cells_V": {"mean": -0.288, "standard_error": 0.073, "cells": 123, "mean_from_the_stack_with_no_layer": -0.022}, "r2SCAN": {"vacuum_step_hafnia_less_silica_eV": -1.511, "slab_gap_eV": 3.427, "highest_filled_state_shares": {"O": 0.95, "Si": 0.0, "Hf": 0.0, "Sn": 0.03, "Sr": 0.01}, "lowest_empty_state_shares": {"O": 0.62, "Si": 0.01, "Hf": 0.06, "Sn": 0.29, "Sr": 0.02}, "threshold_shift_V": -0.347, "largest_force_left_eV_per_angstrom": 0.098, "dopants": {"Sn": {"effective_coordination_number": 4.97, "oxygen_bond_angstrom": 2.025, "share_of_its_oxygens_on_Si": 0.12, "share_of_its_oxygens_on_Hf": 0.67}, "Sr": {"effective_coordination_number": 6.02, "oxygen_bond_angstrom": 2.555, "share_of_its_oxygens_on_Si": 0.23, "share_of_its_oxygens_on_Hf": 0.54}}, "Si_O_Si_bridges": 46, "oxygens_on_one_Si": 4, "O_O_bonds": 0}, "structure_from_the_learned_potentials": {"cell_angstrom": [10.5, 10.5, 29.0], "elements": "O O Si O Si O O O O O Si Si O O O O O O O Si O O Si O O O O O Si O O O O Si O Si O Si O O Si O O O Si O O O Si O Si Si Si Si Si O O O O O O O O O Si Si Si Si O Si O Si Hf O O O Hf Hf O O O O O O Hf Hf O O O O O O O O O O O O O O O Hf Hf O O Hf Hf O O Hf Hf O O O Hf O O Hf Hf Hf O Hf O O O O O Hf O O Hf Hf O Hf O O O O Hf Hf O O Hf Hf O O Sn Sn Sn O O O O O O Sn O O Sn O O O Sr Sr Sn O", "tags": "0001001101111000001110110011010100000101011001001011111111001111100000001122122121212221211112212222221121111222212211221121211222112111121211121111111111111111111111", "positions_angstrom": [[3.497, 2.172, 6.157], [4.709, 10.22, 8.484], [0.591, 2.062, 8.519], [7.571, 2.652, 9.318], [2.102, 1.363, 6.167], [1.678, 7.81, 5.059], [0.591, 2.131, 10.118], [3.077, 3.504, 11.494], [9.574, 1.588, 8.175], [8.498, 0.492, 10.463], [6.76, 4.009, 9.647], [10.448, 5.705, 11.9], [5.412, 3.629, 10.445], [1.025, 2.388, 5.502], [9.637, 4.157, 6.25], [4.038, 8.484, 5.711], [7.383, 0.137, 8.126], [5.687, 0.768, 6.317], [4.644, 7.902, 10.809], [4.286, 4.528, 11.189], [10.461, 6.153, 10.3], [10.448, 8.305, 8.792], [4.535, 1.016, 9.432], [7.472, 5.034, 10.676], [1.365, 6.654, 7.44], [8.922, 6.267, 7.871], [8.238, 7.451, 10.138], [2.322, 7.81, 9.709], [2.509, 8.99, 5.817], [8.665, 10.028, 13.051], [2.26, 10.498, 5.292], [3.161, 1.179, 10.28], [4.19, 7.248, 8.088], [8.236, 1.189, 8.994], [9.948, 6.637, 5.524], [6.011, 10.142, 7.458], [7.526, 5.428, 5.83], [3.792, 7.138, 9.669], [5.747, 3.474, 6.232], [5.542, 9.561, 12.556], [4.978, 2.168, 6.771], [8.948, 6.143, 12.404], [0.224, 4.104, 11.846], [4.911, 2.234, 8.415], [9.001, 5.64, 6.379], [5.895, 9.369, 15.316], [5.216, 6.1, 6.192], [1.629, 1.094, 7.716], [0.322, 2.537, 11.643], [0.963, 3.523, 7.879], [5.228, 7.97, 12.329], [9.518, 7.016, 9.225], [5.553, 0.617, 12.145], [3.014, 1.925, 11.746], [7.76, 6.471, 11.363], [3.742, 5.587, 10.085], [2.812, 5.177, 18.194], [3.39, 4.099, 14.837], [6.573, 4.87, 8.285], [2.074, 9.091, 7.37], [6.935, 1.317, 12.622], [5.666, 0.788, 10.549], [9.492, 1.926, 12.361], [4.194, 1.326, 12.691], [8.377, 0.76, 12.058], [6.244, 4.941, 6.678], [4.938, 7.596, 6.72], [1.471, 7.997, 8.365], [6.199, 8.6, 6.992], [1.042, 6.544, 5.841], [1.518, 5.007, 5.557], [0.704, 3.779, 6.277], [1.226, 6.73, 17.957], [1.159, 2.669, 19.429], [6.47, 6.525, 22.126], [9.97, 4.002, 21.936], [6.523, 3.806, 19.733], [8.22, 5.41, 22.418], [8.215, 9.289, 23.872], [8.195, 10.477, 20.174], [6.47, 4.001, 21.934], [8.159, 5.162, 20.261], [2.969, 6.525, 22.127], [9.269, 8.189, 14.937], [4.719, 5.411, 22.418], [1.218, 0.162, 22.404], [8.223, 6.85, 23.938], [8.47, 2.71, 19.519], [9.969, 1.282, 22.118], [6.495, 7.614, 18.251], [4.684, 7.919, 19.947], [8.607, 0.034, 16.103], [4.774, 5.156, 20.009], [4.717, 9.29, 23.875], [4.719, 6.85, 23.941], [1.334, 5.023, 20.393], [6.466, 9.253, 21.922], [4.718, 4.036, 23.887], [9.97, 6.528, 22.116], [4.717, 1.594, 23.932], [9.97, 9.256, 21.92], [6.47, 8.0, 23.508], [4.767, 6.524, 18.343], [4.665, 2.641, 20.192], [2.969, 9.251, 21.921], [8.258, 6.543, 18.569], [10.076, 3.973, 19.857], [10.033, 0.318, 18.293], [6.292, 2.417, 18.259], [1.218, 5.41, 22.417], [9.97, 7.998, 23.503], [1.22, 4.036, 23.889], [1.219, 1.594, 23.934], [8.383, 2.635, 16.699], [2.969, 7.999, 23.509], [2.968, 1.277, 22.116], [8.583, 6.22, 16.517], [4.742, 1.227, 18.77], [9.969, 2.744, 23.516], [6.469, 2.743, 23.514], [0.768, 6.271, 13.174], [9.962, 9.281, 19.82], [8.218, 4.036, 23.89], [9.728, 8.135, 18.029], [2.967, 4.001, 21.933], [4.718, 10.407, 20.308], [4.533, 6.416, 16.293], [4.717, 0.161, 22.402], [1.214, 6.849, 23.938], [6.469, 1.278, 22.12], [8.028, 1.231, 18.135], [2.96, 3.834, 19.802], [8.219, 1.594, 23.936], [2.904, 9.024, 19.778], [1.149, 7.909, 19.694], [8.274, 7.946, 20.07], [1.242, 10.369, 20.294], [1.218, 9.289, 23.874], [10.251, 6.228, 14.972], [8.219, 0.164, 22.403], [1.015, 2.668, 16.626], [3.082, 7.756, 18.056], [6.486, 9.025, 19.791], [2.969, 2.743, 23.512], [1.542, 1.763, 12.435], [1.026, 7.767, 16.179], [4.738, 5.531, 14.481], [7.66, 9.381, 14.679], [10.211, 9.293, 16.429], [10.104, 5.48, 18.558], [1.094, 5.409, 16.243], [4.389, 7.457, 13.621], [4.853, 5.167, 12.512], [3.05, 0.009, 18.286], [6.72, 5.041, 18.076], [1.403, 1.206, 17.956], [6.362, 4.491, 14.833], [9.372, 4.452, 14.789], [2.475, 3.979, 16.53], [6.678, 7.235, 12.277], [1.199, 0.07, 16.176], [6.37, 10.44, 18.287], [9.984, 2.049, 14.943], [3.615, 8.722, 15.728], [7.78, 4.442, 16.13], [3.334, 2.61, 17.943]]}, "structure_after_r2SCAN": {"cell_angstrom": [10.5, 10.5, 29.0], "elements": "O O Si O Si O O O O O Si Si O O O O O O O Si O O Si O O O O O Si O O O O Si O Si O Si O O Si O O O Si O O O Si O Si Si Si Si Si O O O O O O O O O Si Si Si Si O Si O Si Hf O O O Hf Hf O O O O O O Hf Hf O O O O O O O O O O O O O O O Hf Hf O O Hf Hf O O Hf Hf O O O Hf O O Hf Hf Hf O Hf O O O O O Hf O O Hf Hf O Hf O O O O Hf Hf O O Hf Hf O O Sn Sn Sn O O O O O O Sn O O Sn O O O Sr Sr Sn O", "tags": "0001001101111000001110110011010100000101011001001011111111001111100000001122122121212221211112212222221121111222212211221121211222112111121211121111111111111111111111", "positions_angstrom": [[3.497, 2.172, 6.157], [4.709, 10.22, 8.484], [0.591, 2.062, 8.519], [7.602, 2.658, 9.312], [2.102, 1.363, 6.167], [1.678, 7.81, 5.059], [0.685, 2.038, 10.108], [3.213, 3.575, 11.627], [9.574, 1.588, 8.175], [8.571, 0.497, 10.426], [6.818, 4.024, 9.643], [10.616, 5.696, 11.733], [5.454, 3.624, 10.394], [1.025, 2.388, 5.502], [9.637, 4.157, 6.25], [4.038, 8.484, 5.711], [7.383, 0.137, 8.126], [5.687, 0.768, 6.317], [4.756, 7.866, 10.77], [4.393, 4.57, 11.162], [10.532, 6.092, 10.138], [10.448, 8.305, 8.792], [4.592, 1.02, 9.445], [7.563, 5.03, 10.67], [1.365, 6.654, 7.44], [8.922, 6.267, 7.871], [8.302, 7.451, 10.117], [2.349, 7.828, 9.704], [2.509, 8.99, 5.817], [8.99, 9.908, 12.813], [2.26, 10.498, 5.292], [3.255, 1.244, 10.331], [4.19, 7.248, 8.088], [8.236, 1.189, 8.994], [9.948, 6.637, 5.524], [6.011, 10.142, 7.458], [7.526, 5.428, 5.83], [3.816, 7.144, 9.669], [5.747, 3.474, 6.232], [5.485, 9.57, 12.548], [4.978, 2.168, 6.771], [9.16, 6.164, 12.323], [0.33, 4.091, 11.705], [4.911, 2.234, 8.415], [9.001, 5.64, 6.379], [6.702, 9.15, 15.108], [5.216, 6.1, 6.192], [1.629, 1.094, 7.716], [0.419, 2.524, 11.598], [0.963, 3.523, 7.879], [5.376, 7.967, 12.276], [9.546, 7.007, 9.183], [5.675, 0.605, 12.139], [3.16, 1.987, 11.79], [7.903, 6.465, 11.352], [3.743, 5.591, 10.086], [3.741, 5.172, 17.878], [4.385, 3.915, 14.737], [6.573, 4.87, 8.285], [2.074, 9.091, 7.37], [7.098, 1.191, 12.635], [5.753, 0.788, 10.538], [9.617, 1.916, 12.349], [4.356, 1.387, 12.709], [8.542, 0.718, 12.023], [6.244, 4.941, 6.678], [4.938, 7.596, 6.72], [1.471, 7.997, 8.365], [6.199, 8.6, 6.992], [1.042, 6.544, 5.841], [1.518, 5.007, 5.557], [0.704, 3.779, 6.277], [2.235, 6.732, 17.714], [2.125, 2.746, 19.275], [7.449, 6.644, 21.78], [10.949, 4.121, 21.59], [7.484, 3.886, 19.409], [9.198, 5.528, 22.072], [9.194, 9.408, 23.526], [9.135, 10.576, 19.845], [7.449, 4.119, 21.588], [9.132, 5.253, 19.921], [3.948, 6.643, 21.782], [10.256, 8.297, 14.66], [5.698, 5.529, 22.072], [2.197, 0.281, 22.058], [9.202, 6.969, 23.592], [9.455, 2.818, 19.115], [10.948, 1.4, 21.772], [7.47, 7.696, 17.943], [5.676, 8.006, 19.654], [9.482, 0.06, 15.848], [5.75, 5.237, 19.697], [5.696, 9.409, 23.53], [5.698, 6.968, 23.595], [2.3, 5.187, 20.026], [7.445, 9.372, 21.577], [5.696, 4.155, 23.541], [10.948, 6.646, 21.77], [5.696, 1.713, 23.587], [10.948, 9.375, 21.575], [7.449, 8.118, 23.163], [5.773, 6.583, 18.051], [5.616, 2.719, 19.871], [3.948, 9.369, 21.576], [9.218, 6.634, 18.238], [11.034, 4.065, 19.519], [10.945, 0.384, 17.975], [7.22, 2.492, 17.97], [2.197, 5.529, 22.071], [10.948, 8.116, 23.157], [2.199, 4.155, 23.543], [2.198, 1.712, 23.589], [9.116, 2.682, 16.28], [3.948, 8.118, 23.163], [3.947, 1.396, 21.771], [9.436, 6.317, 16.164], [5.684, 1.293, 18.45], [10.948, 2.862, 23.17], [7.448, 2.862, 23.169], [1.148, 6.314, 12.802], [10.871, 9.358, 19.484], [9.197, 4.155, 23.545], [10.541, 8.258, 17.717], [3.946, 4.119, 21.587], [5.678, 10.492, 19.975], [5.462, 6.424, 16.077], [5.696, 0.28, 22.056], [2.193, 6.968, 23.592], [7.448, 1.396, 21.774], [8.934, 1.314, 17.763], [3.906, 3.895, 19.51], [9.198, 1.713, 23.591], [3.895, 9.079, 19.451], [2.068, 8.039, 19.334], [9.226, 8.018, 19.789], [2.226, 10.516, 19.874], [2.196, 9.408, 23.529], [11.117, 6.288, 14.765], [9.198, 0.282, 22.057], [1.749, 2.742, 16.605], [4.055, 7.761, 17.819], [7.454, 9.113, 19.466], [3.948, 2.862, 23.166], [1.665, 1.822, 12.453], [1.954, 7.836, 16.011], [5.437, 5.555, 14.294], [8.488, 9.245, 14.604], [11.163, 9.391, 16.165], [11.05, 5.547, 18.176], [2.102, 5.475, 15.864], [4.631, 7.394, 13.594], [5.158, 5.255, 12.351], [4.041, -0.002, 17.925], [7.659, 5.107, 17.741], [2.34, 1.218, 17.831], [7.234, 4.759, 14.391], [10.263, 4.496, 14.563], [3.287, 3.93, 16.299], [6.865, 7.302, 12.256], [2.141, 0.179, 15.921], [7.311, 10.512, 17.941], [10.887, 2.091, 14.752], [4.381, 8.876, 15.554], [8.586, 4.533, 15.752], [4.185, 2.583, 17.684]]}, "run_times": ["melt and quench of 2 cells with the learned potential PET-MAD, 64 runs (166 atoms): 2,169 to 5,450 s each on 4 vCPUs (AMD EPYC, Intel Xeon).", "r²SCAN relaxation, 127 runs (166 atoms): 110 to 1,096 s each on 16 vCPUs (AMD EPYC, Intel Xeon).", "HSE06 single point, 4 runs (166 atoms): 696 to 1,161 s each on 16 vCPUs (Intel Xeon)."]}